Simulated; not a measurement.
{"material": "amorphous SiO₂/largely crystalline HfO₂ with an oxide layer of Po", "family": "dipole layers between amorphous silica and largely crystalline hafnia", "design": {"dopant": "Po", "codopant": null, "share": 50}, "added_cations_1e14_per_cm2": {"Po": 7.26}, "method": "Learned potentials made this structure. NEP89 quenched the two films, and PET-MAD relaxed them, and then, with every mass set to 25 u, melted the middle of the stack at 5000 K, held it at 3200 K for 4.5 ps, cooled it to 1400 K in 9 ps and then to 100 K, and relaxed it. r²SCAN at 500 eV (PAW, Γ point, dipole correction) then relaxed it for up to 12 steps, towards 0.12 eV/Å. Atoms tagged 0 stayed where the potentials put them, and those tagged 2 moved as one body. The undoped stacks' and crystalline oxides' values were calculated beforehand in the DFT code, with the same PAW files. A threshold shift is the vacuum step of a blank, which is the same stack with a layer of HfO₂, less this stack's.", "check_against_measurements": "This method missed its check: for six elements, differences between mean shifts were 0.32 V off, where 0.25 was allowed and predicting no change gives 0.44. That supports a large change's direction, and not its size. The other quantities are unchecked. No measured shift was compared for Po.", "limits": "There is no silicon channel, gate metal or fixed charge, and the layer was put at the interface by hand. The potentials have no explicit long-range electrostatics. PET-MAD's energies favour large dipoles more than r²SCAN's do, so it probably exaggerates differences between layers. The slab's free faces can set its gap. The melt's height is fixed by an assumed volume for each oxide, which the added thickness mostly repeats.", "note": "This is one small glass. Its step scatters from glass to glass by 0.6 to 1.2 V, depending on the layer, so only the mean of many is a prediction. A state's shares are as the DFT code divides it among the atoms, and another division would give other shares.", "zero_of_the_shifts": "The blank only adds HfO₂ to HfO₂, which should shift nothing, yet its vacuum step lies 0.26 ± 0.05 V from that of the stack with no layer, for an unknown cause. So the zero of these shifts is unsure by about that much, and those from the blank were mostly more negative than the measured ones.", "threshold_shift_of_all_cells_V": {"mean": -0.785, "standard_error": 0.059, "cells": 126, "mean_from_the_stack_with_no_layer": -0.517}, "r2SCAN": {"vacuum_step_hafnia_less_silica_eV": 0.551, "slab_gap_eV": 2.625, "highest_filled_state_shares": {"O": 0.96, "Si": 0.0, "Hf": 0.04, "Po": 0.0}, "lowest_empty_state_shares": {"O": 0.53, "Si": 0.02, "Hf": 0.02, "Po": 0.43}, "threshold_shift_V": -2.139, "largest_force_left_eV_per_angstrom": 0.387, "dopants": {"Po": {"effective_coordination_number": 4.24, "oxygen_bond_angstrom": 2.131, "share_of_its_oxygens_on_Si": 0.18, "share_of_its_oxygens_on_Hf": 0.68}}, "Si_O_Si_bridges": 43, "oxygens_on_one_Si": 10, "O_O_bonds": 0}, "structure_from_the_learned_potentials": {"cell_angstrom": [10.5, 10.5, 30.0], "elements": "O Si O O Si O O O O O O O Si Si O O Si Si O O Si O O O O O O Si Si O Si Si O Si Si Si O Si O O O Si Si O O O O O Si Si O O Si Si O O O O O O Si O O O O Si O O O O Si O O O O Hf O O Hf O O O O O O O Hf O O O O O O Hf O O O O Hf O O O Hf Hf O O Hf Hf O O O O O O O O Hf O Hf O Hf Hf O Hf O Hf O Hf O Hf Hf O Hf O O Hf O Hf Hf O O Hf O Hf O O O O O Po O O O O O Po O Po Po Po Po O O O Po Po O O", "tags": "111010100010011100000100100111111011000101011111000100100001010010110010122222112211112221212122112212111122211111121222122221212111212122211211111111111111111111111111", "positions_angstrom": [[3.323, 5.872, 10.333], [2.16, 6.672, 11.102], [9.418, 0.916, 12.429], [10.174, 3.996, 5.426], [5.446, 1.562, 11.894], [6.128, 1.006, 5.904], [5.456, 1.496, 10.28], [4.032, 7.667, 8.527], [0.287, 7.834, 7.742], [8.171, 8.088, 8.092], [7.735, 9.803, 15.28], [9.475, 1.37, 5.817], [5.433, 10.312, 6.798], [3.501, 4.412, 9.728], [9.771, 8.352, 10.058], [8.031, 9.361, 11.597], [9.619, 8.668, 8.492], [2.504, 10.096, 7.06], [2.319, 4.42, 5.805], [2.261, 8.677, 6.258], [0.765, 8.012, 6.198], [6.92, 7.002, 10.149], [1.303, 0.606, 6.687], [10.314, 9.224, 5.587], [8.603, 6.874, 12.109], [5.412, 8.695, 6.481], [7.575, 3.194, 5.728], [5.23, 4.377, 19.857], [3.558, 8.667, 12.579], [5.019, 4.101, 10.182], [7.335, 6.154, 11.448], [8.139, 0.469, 11.56], [6.853, 0.968, 12.428], [4.936, 7.294, 7.223], [5.896, 4.332, 11.504], [0.826, 4.124, 11.065], [6.409, 2.52, 8.03], [6.594, 1.3, 9.092], [6.242, 6.45, 7.67], [2.282, 3.572, 10.451], [8.523, 5.543, 8.65], [9.259, 8.312, 11.588], [10.264, 0.127, 6.471], [7.943, 1.044, 10.008], [0.546, 3.416, 12.459], [5.886, 5.838, 12.221], [7.498, 4.53, 11.131], [4.816, 8.558, 13.584], [9.132, 2.937, 6.135], [0.816, 5.0, 6.058], [6.099, 10.469, 8.281], [1.839, 7.855, 10.072], [6.217, 2.586, 6.405], [9.75, 4.507, 8.524], [5.994, 1.922, 16.976], [9.269, 3.171, 7.739], [0.504, 5.069, 7.656], [4.152, 6.164, 6.347], [0.719, 6.55, 5.494], [3.862, 9.082, 10.987], [3.755, 4.588, 6.577], [7.634, 6.952, 16.007], [2.544, 9.824, 8.652], [3.454, 4.271, 8.141], [0.898, 5.728, 11.365], [7.463, 6.754, 8.663], [5.504, 3.125, 12.471], [4.526, 5.549, 18.939], [3.888, 0.28, 6.657], [4.923, 3.544, 6.079], [3.159, 8.631, 9.551], [9.679, 10.195, 7.934], [5.329, 4.916, 16.319], [2.732, 2.493, 22.554], [0.006, 2.485, 22.748], [4.136, 7.734, 23.044], [2.764, 0.736, 24.505], [8.016, 0.737, 24.505], [7.647, 2.471, 20.439], [10.11, 4.297, 15.408], [0.0, 5.981, 22.753], [8.01, 4.236, 24.52], [0.554, 2.766, 17.858], [1.577, 0.918, 12.37], [8.44, 2.866, 18.713], [6.709, 4.742, 20.368], [9.383, 4.232, 23.044], [2.76, 4.233, 24.514], [0.326, 0.73, 24.564], [3.117, 3.884, 17.235], [2.724, 5.979, 22.557], [4.008, 7.758, 20.932], [7.974, 5.979, 22.558], [8.113, 6.365, 20.241], [7.983, 2.495, 22.558], [0.007, 9.48, 22.745], [9.308, 5.471, 18.609], [4.473, 0.614, 20.803], [1.474, 2.484, 24.136], [8.013, 7.732, 24.509], [0.217, 1.914, 14.709], [5.572, 7.739, 24.574], [8.586, 8.567, 16.684], [1.564, 3.199, 16.245], [2.734, 1.844, 15.083], [9.157, 4.027, 20.93], [4.136, 4.236, 23.044], [6.725, 2.487, 24.141], [5.253, 9.484, 22.752], [2.252, 9.451, 16.558], [2.822, 0.956, 18.5], [8.686, 7.722, 18.516], [2.548, 7.21, 18.526], [7.329, 4.447, 14.794], [4.51, 9.466, 18.788], [0.322, 7.733, 24.569], [0.278, 6.972, 18.36], [5.576, 0.736, 24.566], [9.388, 7.73, 23.041], [5.569, 4.236, 24.573], [3.484, 5.808, 17.09], [4.142, 0.738, 23.04], [2.761, 7.732, 24.511], [6.72, 5.985, 24.144], [5.257, 2.488, 22.751], [3.731, 8.811, 15.411], [5.25, 5.987, 22.758], [5.411, 9.254, 20.556], [2.731, 9.483, 22.556], [2.961, 6.109, 20.356], [2.409, 9.492, 18.445], [8.671, 10.263, 17.837], [1.473, 9.48, 24.136], [2.741, 6.936, 15.405], [7.983, 9.483, 22.557], [4.7, 1.057, 18.794], [0.319, 4.231, 24.57], [9.393, 0.732, 23.039], [6.723, 9.484, 24.138], [1.197, 5.571, 16.888], [1.173, 5.387, 19.74], [1.469, 5.98, 24.14], [6.824, 7.889, 20.342], [10.263, 3.877, 19.237], [10.382, 7.765, 16.44], [4.954, 10.207, 16.225], [10.187, 3.956, 9.961], [9.215, 1.118, 20.787], [2.795, 7.206, 12.469], [6.09, 6.271, 14.973], [2.107, 4.475, 14.601], [6.842, 0.35, 19.918], [4.0, 4.389, 20.929], [5.571, 2.85, 19.408], [10.473, 8.63, 12.572], [0.488, 10.398, 13.695], [4.212, 0.966, 12.689], [9.243, 3.123, 13.99], [6.339, 0.742, 15.194], [0.9, 6.134, 14.909], [7.231, 3.636, 16.809], [8.145, 2.157, 15.605], [9.546, 7.438, 20.953], [2.532, 9.39, 13.678], [8.784, 9.766, 19.78], [2.678, 2.47, 13.191], [4.869, 7.393, 16.365], [0.596, 8.906, 19.061]]}, "structure_after_r2SCAN": {"cell_angstrom": [10.5, 10.5, 30.0], "elements": "O Si O O Si O O O O O O O Si Si O O Si Si O O Si O O O O O O Si Si O Si Si O Si Si Si O Si O O O Si Si O O O O O Si Si O O Si Si O O O O O O Si O O O O Si O O O O Si O O O O Hf O O Hf O O O O O O O Hf O O O O O O Hf O O O O Hf O O O Hf Hf O O Hf Hf O O O O O O O O Hf O Hf O Hf Hf O Hf O Hf O Hf O Hf Hf O Hf O O Hf O Hf Hf O O Hf O Hf O O O O O Po O O O O O Po O Po Po Po Po O O O Po Po O O", "tags": "111010100010011100000100100111111011000101011111000100100001010010110010122222112211112221212122112212111122211111121222122221212111212122211211111111111111111111111111", "positions_angstrom": [[3.322, 5.87, 10.31], [2.152, 6.668, 11.068], [9.402, 0.892, 12.452], [10.174, 3.996, 5.426], [5.427, 1.562, 11.891], [6.128, 1.006, 5.904], [5.452, 1.501, 10.273], [4.032, 7.667, 8.527], [0.287, 7.834, 7.742], [8.171, 8.088, 8.092], [7.913, 9.784, 15.131], [9.475, 1.37, 5.817], [5.433, 10.312, 6.798], [3.502, 4.401, 9.731], [9.775, 8.34, 10.055], [8.028, 9.352, 11.573], [9.619, 8.668, 8.492], [2.504, 10.096, 7.06], [2.319, 4.42, 5.805], [2.261, 8.677, 6.258], [0.765, 8.012, 6.198], [6.919, 7.006, 10.146], [1.303, 0.606, 6.687], [10.314, 9.224, 5.587], [8.592, 6.867, 12.109], [5.412, 8.695, 6.481], [7.575, 3.194, 5.728], [5.355, 4.569, 19.765], [3.552, 8.653, 12.541], [5.021, 4.097, 10.183], [7.327, 6.151, 11.44], [8.137, 0.461, 11.558], [6.83, 0.933, 12.405], [4.936, 7.294, 7.223], [5.909, 4.321, 11.498], [0.838, 4.117, 11.07], [6.409, 2.52, 8.03], [6.594, 1.3, 9.092], [6.242, 6.45, 7.67], [2.297, 3.565, 10.47], [8.523, 5.543, 8.65], [9.253, 8.301, 11.582], [10.264, 0.127, 6.471], [7.942, 1.049, 10.008], [0.571, 3.482, 12.495], [5.886, 5.825, 12.212], [7.503, 4.533, 11.107], [4.828, 8.517, 13.505], [9.132, 2.937, 6.135], [0.816, 5.0, 6.058], [6.099, 10.469, 8.281], [1.834, 7.852, 10.042], [6.217, 2.586, 6.405], [9.75, 4.507, 8.524], [6.112, 1.797, 16.964], [9.269, 3.171, 7.739], [0.504, 5.069, 7.656], [4.152, 6.164, 6.347], [0.719, 6.55, 5.494], [3.855, 9.088, 10.961], [3.755, 4.588, 6.577], [7.716, 6.93, 16.083], [2.544, 9.824, 8.652], [3.454, 4.271, 8.141], [0.888, 5.733, 11.314], [7.463, 6.754, 8.663], [5.545, 3.12, 12.473], [4.658, 5.776, 18.89], [3.888, 0.28, 6.657], [4.923, 3.544, 6.079], [3.156, 8.63, 9.538], [9.679, 10.195, 7.934], [5.36, 4.875, 16.284], [2.863, 2.657, 22.466], [0.137, 2.648, 22.66], [4.267, 7.898, 22.956], [2.895, 0.9, 24.417], [8.147, 0.9, 24.417], [7.802, 2.441, 20.4], [10.122, 4.249, 15.598], [0.131, 6.145, 22.665], [8.141, 4.399, 24.432], [0.67, 2.755, 17.972], [1.568, 0.91, 12.362], [8.532, 3.004, 18.626], [6.813, 4.936, 20.29], [9.514, 4.395, 22.956], [2.891, 4.397, 24.426], [0.456, 0.894, 24.476], [3.311, 3.891, 17.414], [2.854, 6.143, 22.469], [4.174, 7.932, 20.838], [8.104, 6.143, 22.47], [8.218, 6.475, 20.221], [8.114, 2.659, 22.47], [0.138, 9.643, 22.657], [9.432, 5.604, 18.606], [4.521, 0.81, 20.74], [1.605, 2.648, 24.048], [8.144, 7.896, 24.421], [0.438, 1.899, 14.682], [5.702, 7.903, 24.486], [8.7, 8.587, 16.619], [1.87, 3.013, 16.466], [2.96, 1.721, 15.193], [9.272, 4.18, 20.854], [4.267, 4.399, 22.956], [6.856, 2.651, 24.053], [5.384, 9.648, 22.664], [2.352, 9.472, 16.489], [2.907, 1.109, 18.252], [8.802, 7.849, 18.496], [2.614, 7.388, 18.517], [7.432, 4.412, 14.805], [4.621, 9.683, 18.727], [0.452, 7.896, 24.481], [0.388, 7.096, 18.459], [5.707, 0.899, 24.478], [9.519, 7.894, 22.953], [5.7, 4.399, 24.485], [3.592, 5.853, 17.092], [4.273, 0.901, 22.952], [2.892, 7.896, 24.423], [6.851, 6.148, 24.056], [5.388, 2.652, 22.663], [3.792, 8.743, 15.338], [5.38, 6.151, 22.67], [5.575, 9.442, 20.488], [2.862, 9.647, 22.468], [3.106, 6.285, 20.338], [2.521, 9.631, 18.363], [8.744, 10.294, 17.741], [1.604, 9.644, 24.048], [2.778, 6.867, 15.372], [8.114, 9.646, 22.469], [4.754, 1.276, 18.812], [0.45, 4.395, 24.482], [9.524, 0.896, 22.951], [6.854, 9.648, 24.05], [1.316, 5.576, 17.044], [1.305, 5.533, 19.744], [1.6, 6.143, 24.052], [6.999, 8.084, 20.276], [10.418, 4.027, 19.244], [10.498, 7.747, 16.44], [5.155, 10.044, 16.012], [10.202, 3.944, 9.953], [9.378, 1.234, 20.682], [2.782, 7.198, 12.432], [6.227, 6.191, 15.017], [2.145, 4.316, 14.81], [6.922, 0.575, 19.877], [4.128, 4.534, 20.832], [5.687, 3.091, 19.182], [10.461, 8.619, 12.568], [0.497, 10.364, 13.658], [4.197, 0.996, 12.7], [9.349, 3.134, 14.135], [6.471, 0.693, 15.146], [0.932, 6.016, 15.099], [7.318, 3.513, 16.909], [8.303, 2.106, 15.666], [9.735, 7.595, 20.8], [2.526, 9.377, 13.642], [9.015, 9.778, 19.677], [2.626, 2.411, 13.348], [4.927, 7.355, 16.338], [0.644, 9.15, 19.005]]}, "run_times": ["melt and quench of 2 cells with the learned potential PET-MAD, 64 runs (168 atoms): 2,073 to 5,626 s each on 4 vCPUs (AMD EPYC, Intel Xeon).", "r²SCAN relaxation, 128 runs (168 atoms): 518 to 2,267 s each on 16 vCPUs (AMD EPYC, Intel Xeon).", "HSE06 single point, 4 runs (168 atoms): 678 to 897 s each on 16 vCPUs (AMD EPYC)."]}